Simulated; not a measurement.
{"formula": "BiAlO3", "space_group": "R-3", "property": "relaxed structure and formation energy", "method": {"name": "r²SCAN+rVV10", "program": "dft", "known_error": "On layered crystals in our tests, it missed measured formation enthalpies by 0.08 eV per atom and volumes by 1.9% on average. Its competing phases and elements may have used any of our builds. Put on one zero, their energies agreed within 0.13 meV per atom in nine of ten, but about one magnetic run in fifty ended in another state."}, "notes": ["The values with spin–orbit coupling rest on a further run, with no atom moved. All the others leave it out. In our tests on four compounds of Pb, formation energies lay 0.12 eV per atom below measured enthalpies on average without the coupling, and 0.03 below with it.", "The hull is built from a list of measured and predicted phases of these elements, in the same method. Most of those were relaxed by a learned potential and then loosely by DFT, which in a few left the potential's cell as it was.", "Without spin–orbit coupling, which lowers free atoms of Tl, Pb, Bi and Po, the cohesive energy is too high.", "The formation energy is relative to rhombohedral Bi, fcc Al and O₂ molecules.", "Without spin–orbit coupling, a wide gap in r²SCAN+rVV10 of an oxide of Bi is typically within about 10% of the measured edge of absorption."], "structure": {"cell": {"a": 4.976, "c": 19.699}, "sites": [["Bi", "6c", 0, 0, 0.1037], ["Al", "6c", 0, 0, 0.3335], ["O", "18f", 0.0002, 0.3655, 0.9472]], "relaxed_in": "r²SCAN+rVV10", "before_relaxation": {"source": "a calculated one from the Open Quantum Materials Database", "space_group": "R-3", "cell": {"a": 5.08, "c": 17.451}, "sites": [["Bi", "6c", 0, 0, 0.1155], ["Al", "6c", 0, 0, 0.3345], ["O", "18f", 0.0015, 0.3716, 0.9404]]}}, "values": {"formation_energy_eV_per_atom": -2.309, "energy_above_hull_meV_per_atom": 64, "cohesive_energy_eV_per_atom": 5.28, "band_gap_eV": 3.35, "gap_is_direct": false, "least_direct_gap_eV": 3.67, "density_g_per_cm3": 6.7, "volume_Å3_per_atom": 14.08, "magnetic_order": "none", "formation_energy_with_spin_orbit_eV_per_atom": -2.237, "band_gap_with_spin_orbit_eV": 3.26, "least_direct_gap_with_spin_orbit_eV": 3.57, "dimensions_of_bonding": 2, "is_polar": false, "nearest_neighbours_Å": {"Al–O": 1.89, "Bi–O": 2.08}, "neighbours": {"Bi": "3 O at 2.08 Å [BiO₃ trigonal pyramid]", "Al": "6 O (3 at 1.89 and 3 at 1.90 Å) [AlO₆ octahedron, angles 81 to 94°]", "O": "2 Al at 1.89 and 1.90 Å and 1 Bi at 2.08 Å"}, "shortest_distances_of_other_pairs_Å": {"Al–Al": 2.87, "Bi–Al": 3.52, "Bi–Bi": 3.8}, "lowest_mixture_of_other_formulas": [{"formula": "Bi2Al4O9", "space_group": "Pbam", "share_of_atoms": 0.75, "formation_energy_eV_per_atom": -2.715, "structure_is_from": "the Materials Project"}, {"formula": "Bi2O3", "space_group": "P2_1/c", "share_of_atoms": 0.25, "formation_energy_eV_per_atom": -1.346, "structure_is_from": "the Materials Project"}], "energy_above_that_mixture_meV_per_atom": 64}, "measured": ["Measured on BiAlO3 (perovskite, R3c): density 8.201 g/cm³ (from unit-cell volume)."], "notes_on_the_results": {"notes": ["DFT reaches this structure both by itself and after a learned potential has taken the relaxation's first steps. No distortion of lower symmetry was looked for, except any that an order of spins or orbitals brings, so the crystal may be unstable against one.", "Through its 3 O, Bi shares corners with 6 Al. Through its 6 O, Al shares edges with 3 Al, and corners with 6 Bi.", "The strongest bonds, judged by their lengths, form layers, and the shortest contact between those is Bi–Bi at 3.80 Å.", "Another structure of this formula, a measured one (COD 4002369) in space group R3c, lies 34 meV per atom below the crystal. That structure has a formation energy of −2.343 eV per atom and 11.0 Å³ per atom, and is listed with 10 atoms in its primitive cell. On its own mesh of k-points, that structure's gap is 3.6 eV in r²SCAN+rVV10.", "No moments survive from a start with parallel spins.", "The band gap is indirect, from the zone-boundary point k = (0, 0, 1.5) to a point near k = (0.59, −0.27, 0.36). The least direct gap lies at a point near k = (0.6, −0.3, 0.6). Here k is in the reciprocal axes of the conventional cell."]}, "run_times": {"relaxation_and_ground_state": ["The learned potential PET-MAD, first guess at the structure, which DFT may not use (10 atoms): 14 s on 4 vCPUs (AMD EPYC).", "r²SCAN+rVV10 single point, 3 runs (10 atoms): from 6 s (49 k-points) to 9 s (81 k-points, spin-polarised) on 4 vCPUs (AMD EPYC), summing to 23 s.", "r²SCAN+rVV10 relaxation, 3 runs (10 atoms): from 11 s (4×4×4 k-mesh, 7 steps) to 12 s (49 k-points, 6 steps) on 4 vCPUs (AMD EPYC), summing to 35 s.", "r²SCAN+rVV10 relaxation (10 atoms, 320 k-points, 2 steps): 6 s on 16 vCPUs (AMD EPYC).", "r²SCAN+rVV10 single point with band energies (10 atoms, 81 k-points, bands at 99 k-points): 5 s on 16 vCPUs (AMD EPYC).", "r²SCAN+rVV10 single point with band energies, 2 runs (10 atoms, 81 k-points): 7 s (bands at 15 k-points) and 8 s (bands at 29 k-points) on 4 vCPUs (AMD EPYC).", "r²SCAN+rVV10+SOC single point with band energies (10 atoms, 49 k-points, bands at 11 k-points): 6 s on 16 vCPUs (AMD EPYC).", "Together these used 10 vCPU-minutes."]}}